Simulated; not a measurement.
{"formula": "Rb3AuGe4", "space_group": "Pmmn", "property": "large polarons", "method": {"name": "r²SCAN, by Fröhlich's model and Feynman's solution of it, from the band masses, the Born charges and the vibrations at Γ", "program": "dft", "known_error": "In our tests on six simple semiconductors and halides, the electrons' coupling lay within 20% of the value that follows from measurements in five (listed by Devreese, arXiv:cond-mat/0004497) and was half of it in CuCl (whose measured phonon we took from memory), and holes, edges of d or f bands and compounds of Pb, Bi or Po weren't tested."}, "notes": ["Spin–orbit coupling is left out. Where an edge is made of the levels of Au, other than s levels, it can change that carrier's mass severalfold, and the other values change with the mass.", "Masses are in electron masses, at the polar phonons' energy from each band edge, and α is the Fröhlich coupling. The model leaves out short-range forces, which can trap a carrier whatever its α.", "Here k is in the reciprocal vectors of the cell that is given.", "The remaining notes are on the crystal's structure and ground state.", "In an intermetallic compound, boride, carbide or silicide of a transition metal, the gap in r²SCAN can be too wide as well as too narrow."], "caution": "Some of these results are doubtful; see the notes after them.", "structure": {"origin_choice": 2, "cell": {"a": 6.943, "b": 12.505, "c": 6.136}, "sites": [["Rb", "2a", 0.25, 0.25, 0.0705], ["Rb", "4e", 0.25, 0.0149, 0.6661], ["Au", "2b", 0.25, 0.75, 0.8096], ["Ge", "4e", 0.25, 0.6404, 0.1724], ["Ge", "4f", 0.5543, 0.25, 0.5576]], "relaxed_in": "r²SCAN", "starting_structure": "a measured one from the Crystallography Open Database"}, "values": {"electron_frohlich_coupling": null, "electron_polaron_binding_meV": null, "electron_polaron_mass_m_e": null, "hole_frohlich_coupling": null, "hole_polaron_binding_meV": null, "hole_polaron_mass_m_e": null, "mean_longitudinal_polar_phonon_meV": null}, "ground_state": {"method": "r²SCAN", "program": "dft", "energy_above_hull_meV_per_atom": 0, "magnetic_order": "none"}, "notes_on_the_results": {"notes": ["A polar vibration is so soft that the coupling depends on small errors in the forces. The lowest polar one lies at 35 cm⁻¹, and its kinetic energy is 87% Rb. Adding (2.5 meV)² to the square of each vibration's energy changes the coupling by more than our limit of 8%.", "ε∞ is 8.06 and ε₀ is 11.8, and 1/ε∞ − 1/ε₀, as a mean over directions, is 0.0472. The longitudinal polar modes that screen most lie between 5 and 15 meV. One mean stands for them only roughly. Of all this, only ε∞ counts as a value.", "Electrons, at the zone-boundary point k = (0.5, 0.5, 0): the conductivity mass is 0.58, and α uses ⟨√m⟩² = 0.60, over 2 bands. Summed over the polar modes, α is 1.51, and with a mean phonon of 9 meV the length √(ħ/2mω) is 26.1 Å. The polaron is bound by 14.3 meV, and its mass is 0.75. The bands' mixing, which is left out, would make the polaron heavier. Another valley at a point near k = (0, 0, 0.09), 0.12 eV further from the gap, is left out. None of these numbers for the electrons counts as a value, since they rest on that soft vibration.", "Holes, at Γ: the conductivity mass is 0.77, and α uses ⟨√m⟩² = 2.0, over 2 bands. Summed over the polar modes, α is 3.38, and with a mean phonon of 9 meV the length √(ħ/2mω) is 14.4 Å. The polaron is bound by 33.1 meV, and its mass is 7.1. With the band's anisotropy, the coupling is taken to add to the polaron's mass as α = 6.42 would in a round band. The bands' mixing, which is left out, would make the polaron heavier. By direction and band, the masses run from about 0.16 to 38 or more, so one mass stands for them only roughly. The polaron's mass is unsure, since at so strong a coupling it rises steeply with any error in α, and the carrier may trap itself. Another valley at a point near k = (0.48, 0, 0.5), 0.06 eV further from the gap, is left out. None of these numbers for the holes counts as a value, since they rest on that soft vibration.", "With so narrow a calculated gap, ε∞ and a light band's mass can be far off, and the polarons' values with them."]}, "run_times": {"this_property": ["r²SCAN DFPT Γ-point phonons, permittivity and Born charges with their ground state (16 atoms, 48 k-points, 168-point k-mesh for the density and further k-points of its own for the field's response): 4.0 min on 16 vCPUs (AMD EPYC).", "r²SCAN single point with band energies, 2 runs (16 atoms, 18 k-points, bands at 56 k-points): 20 s each on 16 vCPUs (AMD EPYC).", "r²SCAN single point with band energies, 6 runs (16 atoms, 18 k-points): from 16 s (bands at 8 k-points) to 20 s (bands at 10 k-points) on 4 vCPUs (AMD EPYC), summing to 1.8 min.", "Together these used 81 vCPU-minutes."]}}